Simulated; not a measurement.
{"formula": "CaCoSi2", "space_group": "Cmcm", "property": "orbital make-up of the electronic states", "method": {"name": "r²SCAN, with Löwdin's projections of the states", "program": "our DFT code", "known_error": "In our tests on 61 crystals, our DFT code and VASP agreed within 0.05 eV on a centre and 1 point on a share nine times in ten, but another choice of orbitals often changes a share by 10 to 60% of itself, and typically moves a centre by 0.1 eV, or by 0.3 for an early metal's d and 0.7 for a metal's p."}, "notes": ["Our DFT code projects the states on free atoms' orbitals, made orthogonal by Löwdin's method, and our own script averages over energy, so counts and shares are approximate.", "A shell's centre is the mean energy of the middle 80% of its filled states, over all its element's atoms, and its marks are the means around their 10% and 90% points. Its count includes its share of the bonds, so a formally empty shell has one too.", "Energies are from the Fermi level, and states are counted down to −12 eV, or −17 for Si 3p. A shell may have gaps between its marks, so its centre is a mean and needn't be a level. Weight in a distant band can pull a mark far out, and the centre too.", "Densities of states are of both spins, and are converged to about 5%, except beside narrow peaks and in dips. Those at the Fermi level are averaged over about 0.1 eV, so beside a steep edge they take in its tail.", "The rest of the states lies in shells that aren't named, such as most elements' outer s, or in no orbital, as between the atoms. Most metals' empty p shells aren't projected on, so their neighbours' counts and shares take in part of that weight.", "The empty d shell of Ca is projected on for the shares, and not for the counts.", "The d shell of Ca is wide enough to take in part of the neighbours' states, so its weight at the Fermi level can be too high.", "The remaining notes are on the crystal's structure and ground state.", "r²SCAN puts the magnetic metals Cr, Fe and Co too low in energy beside many of their compounds, so one that has been made can seem unstable, most of all where that element is among its competing phases."], "caution": "The crystal's structure or ground state is in some doubt; see the notes after the results.", "structure": {"cell": {"a": 3.788, "b": 10.711, "c": 6.468}, "sites": [["Ca", "4c", 0, 0.0539, 0.25], ["Co", "4c", 0, 0.7839, 0.25], ["Si", "8f", 0, 0.3244, 0.0582]], "relaxed_in": "r²SCAN", "starting_structure": "a guess, made by putting other elements into a known structure and scaling its cell"}, "values": {"filled_shells": {"Co 3d": {"electrons_per_atom": 8.1, "centre_eV": -2.05, "lower_mark_eV": -4.2, "upper_mark_eV": -0.9}, "Si 3p": {"electrons_per_atom": 3.2, "centre_eV": -3.77, "lower_mark_eV": -8.0, "upper_mark_eV": -0.9}}, "states_at_the_fermi_level_per_eV_per_atom": 0.35, "mean_states_per_eV_per_atom_in_ranges_from_the_fermi_level": {"−1.5 to 0 eV": 0.66, "−0.3 to 0 eV": 0.39, "0 to 0.3 eV": 0.37, "0 to 1.5 eV": 0.33}, "shares_at_the_fermi_level_percent": {"Co 3d": 41, "Si 3p": 31, "Ca 3d": 17, "the rest": 10}, "states_at_the_fermi_level_per_eV_per_atom_of_its_element": {"Ca 3d": 0.24, "Co 3d": 0.57, "Si 3p": 0.22}}, "ground_state": {"method": "r²SCAN", "program": "our DFT code", "energy_above_hull_meV_per_atom": 28, "magnetic_order": "none"}, "notes_on_the_results": {"notes": ["Within 1.5 eV of the Fermi level the density of states, per eV and atom and averaged over about 0.1 eV, is highest (1.41) at the lower end of that range. Within 1.5 eV of the Fermi level it is lowest (0.28) at +0.80 eV.", "The remaining notes are on the crystal's structure and ground state.", "The crystal's relaxation moved far from the starting structure.", "Another structure of this formula, one from Alexandria in space group P2_1/m, lies 11 meV per atom below the crystal."]}, "run_times": {"this_property": ["Our DFT code, r²SCAN single point with density of states, 2 runs (8 atoms, 600 k-points, 3,240-point k-mesh for the density of states): 16 to 50 s each on 16 vCPUs.", "Of these, the runs added for the analysis of the shells (methods run: r²SCAN) used 4.3 vCPU-minutes.", "Of these, the runs added for the analysis of the Fermi level (methods run: r²SCAN) used 13 vCPU-minutes.", "A calculation may also rest on runs that weren't added for it."]}}